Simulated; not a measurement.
{"formula": "Ti2Mn3Fe", "space_group": "P6_3/mmc", "property": "Bader charges", "method": {"name": "r²SCAN, with Bader's analysis of the density", "program": "our DFT code", "known_error": "In our tests on over 100 crystals, our DFT code's and VASP's mean charges of an element differed by 0.01 e in the median, and by about 0.3 e at most, in perchlorates, where our DFT code's match a calculation with all the electrons."}, "notes": ["A Bader charge is not an oxidation state: in a salt it's usually smaller, and in an alloy it also counts how the atoms share the space.", "Our own script averages the atoms' charges, and gives any maximum of the density on a bond between two like atoms of a non-metal or metalloid to those atoms.", "Electrons between the atoms, as in an electride, count as an atom's unless the density has a maximum there.", "The remaining notes are on the crystal's structure and ground state.", "r²SCAN puts the magnetic metals Cr, Fe and Co too low in energy beside many of their compounds, so one that has been made can seem unstable, most of all where that element is among its competing phases.", "r²SCAN can give a metal moments that are too large, or that the real one lacks, and can choose the wrong order."], "caution": "The crystal's structure or ground state is in some doubt; see the notes after the results.", "structure": {"cell": {"a": 4.832, "c": 7.82}, "sites": [["Ti", "4f", "1/3", "2/3", 0.0657], ["Mn", "6h", 0.8297, 0.6594, 0.25], ["Fe", "2a", 0, 0, 0]], "relaxed_in": "r²SCAN", "starting_structure": "a calculated one from the Open Quantum Materials Database"}, "values": {"mean_charges_e": {"Ti": 1.26, "Mn": -0.55, "Fe": -0.88}, "mean_basin_volumes_Å3": {"Ti": 10.7, "Mn": 14.2, "Fe": 15.0}}, "ground_state": {"method": "r²SCAN", "program": "our DFT code", "energy_above_hull_meV_per_atom": 59, "magnetic_order": "antiferromagnetic"}, "notes_on_the_results": {"notes": ["The remaining notes are on the crystal's structure and ground state.", "A non-collinear magnetic order, of which none was calculated, is likely to be lower.", "In its magnetic order, a distortion strains the crystal by up to 0.9% and shifts atoms by up to 0.05 Å, which is averaged out in the structure that is given."]}, "run_times": {"this_property": ["Our DFT code, r²SCAN single point with Bader charges (24 atoms, 300 k-points, spin-polarised): 2.3 min on 16 vCPUs (Intel Xeon)."]}}